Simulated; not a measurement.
{"formula": "Mn4Co3Ni", "space_group": "P4/mmm", "property": "plasma frequency and Fermi velocity", "method": {"name": "r²SCAN", "program": "The DFT code and BoltzTraP2 26.3.1", "known_error": "In our tests on 28 metals, its plasma frequencies missed the measured ones by 13% in the median and were mostly too high, most of all in the magnets Fe and FeSn, at 1.7 and 2.6 times the measured."}, "notes": ["BoltzTraP2 interpolated the bands from 9537 irreducible k-points. The sums over the Fermi surface are at 300 K, without spin–orbit coupling. The plasma frequency is Drude's, unscreened. All electrons are taken to have one mean free path λ, which isn't calculated. Correlations that make electrons heavier are left out.", "These are the figures of the magnetic order that is given, and can change much with that order.", "The remaining notes are on the crystal's structure and ground state.", "r²SCAN puts the magnetic metals Cr, Fe and Co too low in energy beside many of their compounds, so one that has been made can seem unstable, most of all where that element is among its competing phases.", "r²SCAN can give a metal moments that are too large, or that the real one lacks, and can choose the wrong order.", "r²SCAN's large moments on Mn made several metals' volumes over 5% too large in our tests."], "values": {"plasma_frequency_eV": 4.01, "rms_fermi_velocity_1e5_m_per_s": 3.4, "resistivity_times_mean_free_path_1e-16_ohm_m2": 12.5, "lowest_plasma_frequency_eV": 3.95, "highest_plasma_frequency_eV": 4.05, "resistivity_times_mean_free_path_along_best_axis_1e-16_ohm_m2": 11.6, "resistivity_times_mean_free_path_along_worst_axis_1e-16_ohm_m2": 14.5, "spin_polarisation_of_current_percent": 85}, "structure": {"cell": {"a": 2.859, "c": 11.462}, "sites": [["Mn", "2g", 0, 0, 0.1233], ["Mn", "2g", 0, 0, 0.3701], ["Co", "1c", 0.5, 0.5, 0], ["Co", "2h", 0.5, 0.5, 0.2464], ["Ni", "1d", 0.5, 0.5, 0.5]], "relaxed_in": "r²SCAN", "starting_structure": "a guess, made by putting other elements into another crystal's structure, and relaxing or resizing it with learned potentials"}, "ground_state": {"method": "r²SCAN", "program": "dft", "energy_above_hull_meV_per_atom": 50, "magnetic_order": "ferromagnetic"}, "notes_on_the_results": {"notes": ["The plasma frequency is 4.05 eV in the ab plane and 3.95 along c, with a root mean square of 4.01.", "The resistivity times λ is 11.6 × 10⁻¹⁶ Ω m² in the ab plane and 14.5 along c, with a harmonic mean of 12.5.", "The mean plasma frequency is 3.86 eV for the majority spin and 1.11 eV for the minority spin, which add in squares. In these sums the two spins have 0.58 and 0.04 states per eV and atom, with root-mean-square velocities of 3.38 and 3.60 × 10⁵ m/s. With one relaxation time, the current's spin polarisation is 85%, in favour of the majority spin."]}, "run_times": {"this_property": ["r²SCAN single point with band energies, 41 runs (8 atoms, 864 k-points, spin-polarised): from 12 s (bands at 90 k-points) to 27 s (bands at 454 k-points) on 16 vCPUs, summing to 13 min.", "BoltzTraP2, band interpolation and Boltzmann transport, 4 runs (8 atoms, 15 bands): from 9 s (90 irreducible k-points) to 25 s (1,309 irreducible k-points) on 4 vCPUs (AMD EPYC), summing to 57 s.", "BoltzTraP2, band interpolation and Boltzmann transport, 2 runs (8 atoms, 15 bands): 67 s (3,570 irreducible k-points) and 7.0 min (9,537 irreducible k-points) on 32 vCPUs (AMD EPYC).", "Together these used 7.9 vCPU-hours."]}}